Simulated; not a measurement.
{"reaction": "Si(OMe)3(OiPr) → Si(OMe)3 + OiPr", "what": "Loss of OiPr from isopropoxytrimethoxysilane as a radical, in the gas", "ligands": {"OMe": "methoxo", "OiPr": "isopropoxo"}, "about": "Each species is calculated as one uncharged molecule in vacuum, in its lowest form found, whatever its form in a real solid, liquid or vapour. Molecules are chosen to fill series, and some have never been made.", "series": ["Loss of OiPr from M(OMe)3(OiPr) as a radical, in the gas", "Loss of X from Si(OMe)3X as a radical, in the gas", "Loss of OiPr from Si(OiPr)Z3 as a radical, in the gas"], "method": {"program": "The DFT code, in Gaussian basis sets, with all electrons and scalar relativity (X2C).", "structures": "Shapes, conformers and spins were searched with the learned potential OrbMol-v2. The lowest few of each spin were then relaxed in PBE0-D3(BJ), which also gave the harmonic vibrations. That used x2c-TZVPPall on C and H, and the energies' basis on other atoms.", "energies": "Single points on those structures, each with a search for lower electronic states, in x2c-TZVPPall (quadruple zeta from K on) with added diffuse functions, and with no counterpoise correction. Open shells are unrestricted, and so is a singlet where that lowers it. Each species has the spin that is lowest in ωB97M-V, which is the main method. ωB97M(2) is a double hybrid.", "CCSD(T)": "On restricted Hartree–Fock orbitals, in x2c-TZVPPall, plus MP2's change on going to x2c-QZVPPall with added diffuse functions. Hf to Hg instead have cc-pwCVTZ-PP and cc-pwCVQZ-PP, with core potentials. The valence is correlated, with any shells just under it, and the rest is frozen. It isn't extrapolated to a complete basis.", "thermal_terms": "An ideal gas at 1 bar, of rigid rotors with PBE0-D3(BJ)'s unscaled harmonic vibrations. The entropy of modes under about 100 cm⁻¹ is damped by Grimme's formula. Only one conformer counts, so entropies and free energies of floppy molecules are rough. All the methods share these terms, and the spin–orbit shift.", "charges_and_bond_orders": "Intrinsic charges and spin populations come from the DFT code's own form of intrinsic atomic orbitals, and bond orders are Wiberg–Mayer indices in similar orbitals.", "spin_orbit_coupling": "Only degenerate radicals' first-order lowering is counted, from their PBE0 orbitals, or for a free atom from the DFT code's built-in PBE atom."}, "check_against_measurements": "This reaction counts as unchecked, as the check had too few cases like it. On 36 measured main-group bond enthalpies (nearly all to H, halogens or alkyls, and none of them to Ga or In), ωB97M-V is off by a mean of 10 kJ/mol (3.1%), and passes the marks that were set beforehand.", "check_of_the_search": "Of 139 random reactions that were searched again, with 2.5 times the effort and other random starts, 0 of 263 species and 2 of 32 saddles came out over 4 kJ/mol lower. The largest fall in a barrier was 41 kJ/mol (13%). The reaction enthalpies moved by a mean of 0.1 kJ/mol (0.04%). That leaves out 1 whose repeat hadn't ended.", "products_less_reactants": {"enthalpy_at_298_K_kJ_per_mol": {"ωB97M-V": 531.6, "PBE0-D3(BJ)": 497.9, "r²SCAN-D4": 491.2, "ωB97M(2)": 530.0, "CCSD(T)": 535.1}, "agreement": "The 5 values agree on its sign. They span 44 kJ/mol, or 8% of ωB97M-V's.", "its_parts_kJ_per_mol": {"ωB97M-V electronic energy": 545.5, "spin–orbit shift": 0.0, "PBE0-D3(BJ) zero-point energy": -15.9, "heating to 298 K": 2.0}, "PBE0-D3(BJ)_entropy_at_298_K_J_per_mol_K": 195, "ωB97M-V_Gibbs_energy_at_1_bar_kJ_per_mol": {"298 K": 474, "500 K": 432, "700 K": 391}, "D3(BJ)_dispersion's_part_of_PBE0's_value_kJ_per_mol": 15.5}, "the_broken_bond_in_PBE0-D3(BJ)": {"ligand": "OiPr", "distances_Å": {"Si–O": 1.622}, "bond_order": 0.78, "relaxed_force_constant_N_per_m": 501, "ligand's_intrinsic_charge_e": -0.45, "ligand's_Bader_charge_e": -0.81, "electronic_energy_to_part_the_unrelaxed_fragments_kJ_per_mol": 522, "their_relaxation_afterwards_kJ_per_mol": {"the rest": -5, "the ligand": -6}}, "ceilings_on_the_rate": {"method": "A rough ceiling, as no path was searched: the equilibrium constant, times the rate at which the two products would rejoin if every collision of hard spheres 5 Å across did so, and at most kT/h. A barrier to rejoining, a change of spin or the need to line up makes the real rate lower, perhaps by powers of ten. It's the forward rate alone, in the high-pressure limit, so a small molecule at a reactor's pressure can be far slower, and a surface far faster. The rates aren't checked against measurements, and an error of 10 kJ/mol changes one 8-fold at 300 °C. The methods share their entropies, whose error can be tenfold too, and isn't in the spread.", "200 °C": {"log10_of_the_rate_per_s": {"ωB97M-V": -38.5, "PBE0-D3(BJ)": -34.8, "r²SCAN-D4": -34.1, "ωB97M(2)": -38.4, "CCSD(T)": -38.9}, "spread_across_methods_in_powers_of_ten": 4.9, "in_ωB97M-V": {"set_by": "the products' parting", "ΔH_kJ_per_mol": 531, "log10_of_the_prefactor_of_exp(−ΔH/RT)_per_s": 20.0}}, "300 °C": {"log10_of_the_rate_per_s": {"ωB97M-V": -28.3, "PBE0-D3(BJ)": -25.2, "r²SCAN-D4": -24.6, "ωB97M(2)": -28.1, "CCSD(T)": -28.6}, "spread_across_methods_in_powers_of_ten": 4.0, "in_ωB97M-V": {"set_by": "the products' parting", "ΔH_kJ_per_mol": 530, "log10_of_the_prefactor_of_exp(−ΔH/RT)_per_s": 20.0}}, "400 °C": {"log10_of_the_rate_per_s": {"ωB97M-V": -21.1, "PBE0-D3(BJ)": -18.5, "r²SCAN-D4": -17.9, "ωB97M(2)": -20.9, "CCSD(T)": -21.3}, "spread_across_methods_in_powers_of_ten": 3.4, "in_ωB97M-V": {"set_by": "the products' parting", "ΔH_kJ_per_mol": 529, "log10_of_the_prefactor_of_exp(−ΔH/RT)_per_s": 20.0}}}, "species": [{"species": "Si(OMe)3(OiPr)", "name": "isopropoxytrimethoxysilane", "formula": "C6H16O4Si", "spin": "singlet", "starts_relaxed": {"by the learned potential": 40, "by DFT, until clearly higher": 3}, "in_PBE0-D3(BJ)": {"bonds_to_the_centre": [{"ligand": "OMe", "count": 3, "distances_Å": {"Si–O": 1.625}, "bond_order": 0.76, "relaxed_force_constant_N_per_m": 494, "ligand's_intrinsic_charge_e": -0.46}, {"ligand": "OiPr", "count": 1, "distances_Å": {"Si–O": 1.622}, "bond_order": 0.78, "relaxed_force_constant_N_per_m": 501, "ligand's_intrinsic_charge_e": -0.45}], "angles_degrees": {"O–Si–O": [107, 114, 115]}, "centre's_charge_e": {"intrinsic": 1.82, "Bader": 3.27}, "dipole_moment_D": 0.26, "highest_filled_level_eV": -8.03, "orbital_gap_eV": 7.88, "zero_point_energy_kJ_per_mol": 599.5, "entropy_at_298_K_J_per_mol_K": 532, "strongest_harmonic_infrared_bands_[cm⁻¹,km/mol]": [[866, 138], [1081, 234], [1153, 818], [1219, 277], [3028, 200]], "atoms_Å": "Si 0.000 0.000 0.000; C 2.266 0.782 1.199; O 1.162 1.074 0.371; H 1.940 0.443 2.186; H 2.901 0.010 0.756; H 2.854 1.693 1.314; C -1.364 -1.775 1.474; O -0.458 -0.697 1.396; H -2.365 -1.472 1.154; H -1.035 -2.614 0.855; H -1.415 -2.101 2.513; C 0.788 -1.018 -2.350; O 0.488 -1.199 -0.984; H 1.666 -0.379 -2.481; H -0.054 -0.570 -2.883; H 1.002 -1.996 -2.783; C -2.800 1.870 0.637; C -1.710 2.069 -0.396; C -2.218 2.750 -1.647; O -1.170 0.808 -0.780; H -2.407 1.375 1.526; H -3.602 1.255 0.223; H -3.223 2.831 0.938; H -0.907 2.674 0.040; H -3.006 2.151 -2.108; H -2.624 3.735 -1.410; H -1.411 2.873 -2.370"}}, {"species": "Si(OMe)3", "name": "trimethoxosilicon", "formula": "C3H9O3Si", "spin": "doublet", "⟨S²⟩_in_ωB97M-V": 0.751, "starts_relaxed": {"by the learned potential": 32, "by DFT, until clearly higher": 2}, "in_PBE0-D3(BJ)": {"bonds_to_the_centre": [{"ligand": "OMe", "count": 3, "distances_Å": {"Si–O": 1.635}, "bond_order": 0.82, "relaxed_force_constant_N_per_m": 456, "ligand's_intrinsic_charge_e": -0.45}], "angles_degrees": {"O–Si–O": [108]}, "centre's_charge_e": {"intrinsic": 1.34, "Bader": 2.45}, "centre's_intrinsic_spin_population": 0.73, "dipole_moment_D": 0.55, "highest_filled_level_eV": -5.62, "orbital_gap_eV": 3.81, "zero_point_energy_kJ_per_mol": 335.6, "entropy_at_298_K_J_per_mol_K": 427, "strongest_harmonic_infrared_bands_[cm⁻¹,km/mol]": [[823, 181], [1141, 726], [1209, 246], [3029, 204], [3098, 80]], "atoms_Å": "Si 0.000 0.000 0.000; C 1.445 -1.307 1.879; O 1.193 -0.985 0.527; H 1.682 -0.411 2.458; H 2.299 -1.983 1.908; H 0.588 -1.808 2.337; C 0.248 -0.805 -2.572; O 0.193 0.224 -1.608; H 0.373 -0.341 -3.551; H 1.093 -1.473 -2.386; H -0.674 -1.394 -2.581; C -0.594 2.602 0.453; O 0.165 1.447 0.743; H -0.453 2.915 -0.584; H -1.661 2.433 0.629; H -0.255 3.400 1.113"}}, {"species": "OiPr", "name": "isopropoxyl radical", "formula": "C3H7O", "smiles": "CC(C)[O]", "spin": "doublet", "⟨S²⟩_in_ωB97M-V": 0.754}], "run_times": ["search over shapes, conformers and spins, with the learned potential OrbMol-v2, 3 runs (11 to 27 atoms): 14 to 164 s each on 4 vCPUs (AMD EPYC).", "PBE0-D3(BJ) relaxations and vibrations, in the DFT code (27 atoms): 185 s on 16 vCPUs (AMD EPYC).", "single points in four functionals, with PBE0's charges and bond orders, in the DFT code (27 atoms): 135 s on 16 vCPUs (AMD EPYC).", "PBE0-D3(BJ) relaxations and vibrations, in the DFT code (16 atoms): 60 s on 8 vCPUs (AMD EPYC).", "single points in four functionals, with PBE0's charges and bond orders, in the DFT code (16 atoms): 38 s on 8 vCPUs (AMD EPYC).", "PBE0-D3(BJ) relaxations and vibrations, in the DFT code (11 atoms): 35 s on 4 vCPUs (AMD EPYC).", "single points in four functionals, with PBE0's charges and bond orders, in the DFT code (11 atoms): 49 s on 4 vCPUs (AMD EPYC).", "CCSD(T) in a triple-zeta basis, and MP2 in a quadruple-zeta one, in the DFT code (27 atoms): 34 s on one H200.", "CCSD(T) in a triple-zeta basis, and MP2 in a quadruple-zeta one, in the DFT code (16 atoms): 532 s on 16 vCPUs (AMD EPYC).", "CCSD(T) in a triple-zeta basis, and MP2 in a quadruple-zeta one, in the DFT code (11 atoms): 95 s on 8 vCPUs (AMD EPYC).", "PBE0-D3(BJ) single points of the two unrelaxed fragments, in the DFT code (16 atoms): 9 s on 8 vCPUs (AMD EPYC)."]}